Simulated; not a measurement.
{"film": "amorphous In–Hf–Zn oxide (In:Hf:Zn = 3:1:2)", "defect": "one added H", "series": "Added H atoms in amorphous In–Hf–Zn oxide (In:Hf:Zn = 3:1:2), from site to site", "method": "Plane-wave PAW DFT in our DFT code, at the one k-point (¼, ¼, ¼) and at the film's own fixed lattice. r²SCAN found the structures, with the middle of a smooth cutoff at 330 eV in the searches and then at 540 eV. HSE06, DD-PBE0 and HISS are single points at those structures, at 510 eV. DD-PBE0 has 1/ε∞ = 0.251 of exact exchange, by the film's calculated ε∞, and HISS is a double range-separated hybrid. An even number of electrons was relaxed without spin, and then tested for a lower magnetic state in r²SCAN, but in the hybrids only at saddles with a narrow gap. \"HSE06, relaxed\" is no single point, but has each structure converged again in HSE06. At each charge DFT relaxed starting structures about the site, and for a full shell that stayed there a learned potential proposed more. The lowest form at the site was taken, which needn't be the lowest in the cell. Where hops were searched, it then settled, step by step, into any lower minimum that it reaches with its electrons kept, either over less than 0.2 eV or, if that minimum is no hop away, by a way no higher than its lowest hop. Values are for the settled form unless they say otherwise. H was searched throughout one sphere, of radius 3.5 Å about an O, so its forms lie at different places. At +1 it's a hydroxyl. At −1 it was searched as H⁻ on metal, and separately as a hydroxyl beside two electrons that metals trap within 4.2 Å of the H, and a level takes the lower of those in each method unless it says otherwise. That second search mostly began by drawing two metals together as the O between them made way, or by making room for a lone pair on any Sn, Sb or Ge. It had no learned potential, hops or settling, so how fast its form arises is unknown, and charge 0 wasn't started from it. A hop moves an O or H by over 1.5 Å to another site, or changes what an H is bonded to. It keeps any trapped electrons at every minimum and saddle on its way, and in r²SCAN has a barrier back of at least 0.15 eV. Its barrier is r²SCAN's highest saddle over the start, with no zero-point energy or correction for images. Where it has several, those within 0.1 eV of that one were tested too, and some lower ones, as where its prefactor is large. Its rate adds the waiting time over any of them that lengthens the wait by a quarter or more in some method. An untested one may still be the slowest. A rate is along that one way, and counts no time in any minimum but the start. A hop's end may fall further. A single hop may be undone, so these aren't the activation energies of diffusion. Climbing-image nudged elastic bands (NEBs) ran towards the likeliest neighbouring minima. A saddle was sought at each hump, and any that converged was relaxed down both sides, until saddles, or NEBs with no hump, joined the two ends, or a few rounds had run. The lowest hops found are given, with each sort of end in turn. Rates are from harmonic transition-state theory with quantum modes and no thermal expansion, times Skodje and Truhlar's tunnelling factor for a parabolic barrier. A prefactor is one saddle's rate divided by exp(−barrier/kT), so it includes the zero-point energy, which the barrier leaves out. Every method's rate has r²SCAN's prefactor, in which any other mode within 15 cm⁻¹ of zero counts as 15. The modes are the whole cell's, at the lower cutoff. Structures and charges are r²SCAN's. A metal counts as bonded to O and to H within 2.65 and 2.45 Å for In, 2.75 and 2.45 Å for Hf and 2.5 and 2.25 Å for Zn. A bond to O is broken or made if it passes that by 0.15 Å on both sides. Coordinates are in Å from the O, the vacant site, the H or the middle of two H.", "film's_making": "The film is modelled by 6 cubic and periodic cells of 145 atoms, with no surface and no hydrogen of their own. They're fully oxidised (In at +3, Hf at +4, Zn at +2), so no cation dopes them, and they have no carriers. A learned potential cooled each from a melt, at 30 K/ps from 1,900 to 700 K, at no pressure. Its cations began mixed at random, and cells so small can't show whether they would separate. 1 more of this film's cells was dropped for beginning to crystallise. r²SCAN relaxed the cells to zero pressure, though a cube keeps a shear stress, mostly of 1 to 2 GPa, and aged them: it put a vacancy (neutral, and +2) or a proton at each O, or a hydride beside each metal atom, relaxed, undid that and relaxed again, and kept forms that were over 0.04 eV lower with no O–O or metal–metal bond. A wider search can still find lower ones. A sputtered or ALD film isn't made so, and its structure may differ.", "known_errors": "A random sample of defects was repeated, across some tens of amorphous oxides of In or Sn with various other cations. At the same structures, 55 r²SCAN barriers differed in VASP by 0.04 eV (root mean square; 5% of their mean). Against the RPA at the same structures, 227 barriers differed by 14% of their mean in r²SCAN, 8% in HSE06, 7% in DD-PBE0 and 18% in HISS (root mean squares). On average r²SCAN's were 7% lower, and HISS's 7% higher. The following tests are of the same methods in amorphous In–Ga–Zn oxides, and not in this film. At 34 sites r²SCAN's search was repeated with twice the effort and another seed. Of their 50 lowest barriers, 37 stayed within 0.05 eV. The rest moved by a median of 24%, and three several-fold, mostly as the defect began in another form. At the full cutoff and with opposite finite differences, 12 hops' r²SCAN prefactors moved by 0.08 of a decade (root mean square; 20%), but the harmonic approximation itself wasn't tested. Converged again in cells eight times as large, in r²SCAN at the lower cutoff, 61 barriers moved by 0.10 eV (root mean square; 12% of their mean), and most where the defect rearranges the film widely. Nine more had saddles whose filled level lay over r²SCAN's conduction edge or within 0.3 eV of it, and at least four of those ionised. Even with their electrons kept at the defect, the nine fell by 25% on average (17% in HSE06 at those structures), and two by over 75%. ", "lab_check": "Nothing that this method gives for defects in this film has been checked against measurements. Against six measured amorphous oxides with Sn or Mg, HSE06's gaps were on average 31% too narrow, and HISS's and DD-PBE0's 12 and 15% off (root mean squares). What follows is of the same method in oxides of In, Ga and Zn alone. We found no measurement of single hops in a film, or of H⁻'s, so only H⁺'s long-range diffusion was tested. For H⁺ in crystalline In₂O₃, HSE06's diffusivity at 450 °C was 6 times the measured one, within our bar of 30 times, but its activation energy was 44% (0.21 eV) too high, which misses our bar of 25%. In amorphous InGaZnO₄, HSE06's diffusivity (a geometric mean of eight cells) was off from four measured ones by a factor of 12 (from the logarithms' root mean square), within the bar of 30, being about 12 times too low at 100 °C and 19 times too high at 400. Its activation energy was 54% (0.44 eV) over the slope through those four, which misses the bar of 25%, and the other methods' were 46 to 68% over. The search was widened after the first comparison, in which HSE06 had a factor of 14 and 61%. The four are from one study, by way of a later paper's figure, of films rich in H whose ratio we took to be 1:1:1, and don't lie on one line: deuterium's slope up to 200 °C is 0.89 eV, and H's from 300 °C is 1.29. In crystalline ZnO, where we set no bar as measured slopes disagree, HSE06's diffusivity at 300 °C was about 85 times two measured ones, which traps may lower. Models of films' anneals and transistors' drift that were built on like calculations have missed their tests against measurements.", "cell": {"atoms": "In30 Hf10 Zn20 O85", "side_Å": 12.21, "film's_density_g/cm³": 7.16}, "site": "cell 5, site 60, an O that was chosen at random, apart from its cell's others", "charges": [{"charge": "+1", "start": {"hydrogen_is": "a hydroxyl", "hydrogen": [{"nearest_O_Å": 0.98, "next_O_Å": 1.82, "between_those_O_Å": 2.76, "nearest_O's_metals": "Zn at 2.12 Å (5 O), Hf at 2.20 Å (7 O), Zn at 2.31 Å (6 O)", "Bader_charge_e": 0.59}]}, "search": "18 relaxations at neighbouring places, 42 NEBs and 53 saddles, after pooling with another search in this cell", "hops": [{"hop": "the proton moves to another O", "saddles_on_the_way": 4, "H_moves_Å": [3.11], "film's_change": {"furthest_move": "O by 0.90 Å", "move_over_0.5_Å": "4 O and 2 Zn", "bonds_broken": "4 In–O, 1 Hf–O and 3 Zn–O", "bonds_made": "3 In–O and 5 Zn–O"}, "saddle": {"its_unstable_mode_moves_most": "H", "hydrogen": [{"nearest_O_Å": 1.211, "next_O_Å": 1.23, "between_those_O_Å": 2.4, "nearest_O's_metals": "Zn at 2.03 Å (5 O), In at 2.16 Å (6 O), In at 2.27 Å (6 O), In at 2.44 Å (6 O)", "Bader_charge_e": 0.6}], "atoms_within_3.5_Å_of_the_moving_H_xyz": "H 0.00 0.00 0.00; O -0.41 -0.69 0.91; O 0.12 0.42 -1.15; In -0.88 -1.42 -1.37; O 1.83 0.79 1.12; Zn 2.09 0.42 -1.12; Zn 0.75 2.31 0.46; In -2.07 0.66 1.16; Zn 0.98 -0.58 2.39; O -1.18 2.38 0.03; O 1.22 -1.90 -1.61; O -2.80 -0.28 -0.96; In -0.51 2.24 -2.07; O 1.76 2.52 -1.26; In -1.38 -2.54 1.79; O -0.81 1.51 2.94; O -1.40 -3.12 -0.33", "imaginary_wavenumber_cm⁻¹": 985}, "end": {"hydrogen_is": "a hydroxyl", "hydrogen": [{"nearest_O_Å": 0.971, "next_O_Å": 1.94, "between_those_O_Å": 2.62, "nearest_O's_metals": "Zn at 2.04 Å (6 O), In at 2.13 Å (6 O), In at 2.13 Å (6 O)", "Bader_charge_e": 0.57}]}, "end_over_the_start_eV": {"r²SCAN": 0.35, "HSE06": 0.27, "DD-PBE0": 0.27, "HISS": 0.21, "HSE06, relaxed": 0.28}, "barrier_eV": {"r²SCAN": 0.66, "HSE06": 0.61, "DD-PBE0": 0.62, "HISS": 0.61, "HSE06, relaxed": 0.63}, "barrier's_range_across_methods": {"eV": 0.05, "percent_of_their_mean": 8}, "repeats": [{"method": "r²SCAN in VASP 6.6.1, with its usual PAW potentials (In_d, Hf_pv, Zn, O and H), at 600 eV and at the same k-point and structures. Where a filled level lies within 0.5 eV of the conduction edge, the lower of a singlet and a triplet is taken. A charged cell's PBEsol start warns of BRMIX, as it begins from neutral atoms.", "barrier_eV": 0.68}], "zero-point_change_eV": -0.07, "rates": {"100 °C": {"prefactor_THz": 17.0, "log10_of_the_rate_per_second": {"r²SCAN": 4.3, "HSE06": 5.0, "DD-PBE0": 4.9, "HISS": 4.9, "HSE06, relaxed": 4.8}, "range_in_decades": 0.7, "H's_rate_over_D's": 4.9}, "250 °C": {"prefactor_THz": 5.5, "log10_of_the_rate_per_second": {"r²SCAN": 6.4, "HSE06": 6.9, "DD-PBE0": 6.8, "HISS": 6.8, "HSE06, relaxed": 6.7}, "range_in_decades": 0.5, "H's_rate_over_D's": 3.0}, "400 °C": {"prefactor_THz": 3.1, "log10_of_the_rate_per_second": {"r²SCAN": 7.6, "HSE06": 7.9, "DD-PBE0": 7.9, "HISS": 7.9, "HSE06, relaxed": 7.8}, "range_in_decades": 0.4, "H's_rate_over_D's": 2.4}}}, {"hop": "the proton moves to another O", "saddles_on_the_way": 4, "H_moves_Å": [3.33], "film's_change": {"furthest_move": "Zn by 1.07 Å", "move_over_0.5_Å": "1 Zn and 3 O", "bonds_broken": "3 In–O, 1 Hf–O and 3 Zn–O", "bonds_made": "3 In–O and 5 Zn–O"}, "saddle": {"its_unstable_mode_moves_most": "H", "hydrogen": [{"nearest_O_Å": 1.218, "next_O_Å": 1.22, "between_those_O_Å": 2.43, "nearest_O's_metals": "Hf at 2.16 Å (6 O), In at 2.18 Å (5 O), In at 2.42 Å (6 O)", "Bader_charge_e": 0.6}], "atoms_within_3.5_Å_of_the_moving_H_xyz": "H 0.00 0.00 0.00; O -1.01 0.33 0.59; O 0.99 -0.22 -0.67; Zn 0.70 -2.01 0.19; Zn 0.49 1.24 -1.90; Hf -0.29 2.31 1.02; O -0.73 -2.09 -1.28; O 1.16 2.32 -0.41; Hf 2.54 0.56 0.40; In -2.31 -0.63 -1.22; O 1.38 1.30 1.96; O 2.01 -1.23 1.58; O -1.46 1.16 -2.28; Zn 0.97 -0.54 3.07; In -2.49 0.06 2.17; O -1.88 2.91 -0.21", "imaginary_wavenumber_cm⁻¹": 824}, "end": {"hydrogen_is": "a hydroxyl", "hydrogen": [{"nearest_O_Å": 0.969, "next_O_Å": 2.43, "between_those_O_Å": 3.34, "nearest_O's_metals": "In at 2.20 Å (5 O), Hf at 2.23 Å (6 O), In at 2.56 Å (6 O)", "Bader_charge_e": 0.55}]}, "end_over_the_start_eV": {"r²SCAN": 0.4, "HSE06": 0.36, "DD-PBE0": 0.37, "HISS": 0.31, "HSE06, relaxed": 0.38}, "barrier_eV": {"r²SCAN": 0.97, "HSE06": 0.92, "DD-PBE0": 0.94, "HISS": 0.91, "HSE06, relaxed": 0.94}, "barrier's_range_across_methods": {"eV": 0.07, "percent_of_their_mean": 7}, "zero-point_change_eV": -0.06, "rates": {"100 °C": {"prefactor_THz": 6.0, "log10_of_the_rate_per_second": {"r²SCAN": -0.4, "HSE06": 0.3, "DD-PBE0": 0.1, "HISS": 0.5, "HSE06, relaxed": 0.2}, "range_in_decades": 0.9, "H's_rate_over_D's": 4.5}, "250 °C": {"prefactor_THz": 2.2, "log10_of_the_rate_per_second": {"r²SCAN": 3.0, "HSE06": 3.5, "DD-PBE0": 3.3, "HISS": 3.6, "HSE06, relaxed": 3.3}, "range_in_decades": 0.7, "H's_rate_over_D's": 2.9}, "400 °C": {"prefactor_THz": 1.3, "log10_of_the_rate_per_second": {"r²SCAN": 4.8, "HSE06": 5.2, "DD-PBE0": 5.1, "HISS": 5.3, "HSE06, relaxed": 5.1}, "range_in_decades": 0.5, "H's_rate_over_D's": 2.3}}}, {"hop": "the proton moves to another O", "saddles_on_the_way": 4, "at_the_highest": "H turns on its O", "H_moves_Å": [4.29], "film's_change": {"furthest_move": "O by 0.90 Å", "move_over_0.5_Å": "2 O and 2 Zn", "bonds_broken": "4 In–O, 1 Hf–O and 3 Zn–O", "bonds_made": "2 In–O and 5 Zn–O"}, "saddle": {"its_unstable_mode_moves_most": "H", "hydrogen": [{"nearest_O_Å": 0.984, "next_O_Å": 1.85, "between_those_O_Å": 2.7, "nearest_O's_metals": "Hf at 2.26 Å (7 O), Hf at 2.28 Å (6 O), In at 2.36 Å (6 O), Hf at 2.44 Å (7 O)", "Bader_charge_e": 0.59}], "atoms_within_3.5_Å_of_the_moving_H_xyz": "H 0.00 0.00 0.00; O 0.97 -0.14 -0.02; O -1.38 0.57 1.09; O -0.91 -0.08 -1.91; O -0.88 -1.97 0.47; Hf -0.02 -1.01 2.03; Zn -2.16 -0.70 -0.29; Hf 0.68 1.14 -1.89; O 0.53 2.53 -0.30; Hf 2.31 1.34 1.03; O 1.15 0.67 2.57; Zn -0.69 -2.27 -1.89; In 2.19 -2.16 -0.12; In -1.23 2.98 0.75; O 2.68 1.54 -1.33; O 1.73 -2.24 1.94; O 3.40 -0.38 0.57", "imaginary_wavenumber_cm⁻¹": 220}, "end": {"hydrogen_is": "a hydroxyl", "hydrogen": [{"nearest_O_Å": 1.007, "next_O_Å": 1.61, "between_those_O_Å": 2.62, "nearest_O's_metals": "Zn at 2.05 Å (5 O), Hf at 2.11 Å (6 O), Hf at 2.28 Å (7 O)", "Bader_charge_e": 0.62}]}, "end_over_the_start_eV": {"r²SCAN": 0.39, "HSE06": 0.27, "DD-PBE0": 0.28, "HISS": 0.17, "HSE06, relaxed": 0.28}, "barrier_eV": {"r²SCAN": 1.02, "HSE06": 0.92, "DD-PBE0": 0.93, "HISS": 0.88, "HSE06, relaxed": 0.94}, "barrier's_range_across_methods": {"eV": 0.14, "percent_of_their_mean": 15}, "zero-point_change_eV": 0.05, "other_saddles_that_slow_it": [{"over_r²SCAN's_highest_eV": {"r²SCAN": -0.01, "HSE06": 0.0, "DD-PBE0": 0.01, "HISS": 0.03}, "imaginary_wavenumber_cm⁻¹": 631, "zero-point_change_eV": -0.04, "prefactor_THz": {"100 °C": 3.9, "250 °C": 2.0, "400 °C": 1.4}}], "rates": {"100 °C": {"prefactor_THz": 0.44, "log10_of_the_rate_per_second": {"r²SCAN": -2.2, "HSE06": -0.9, "DD-PBE0": -1.0, "HISS": -0.3, "HSE06, relaxed": -1.1}, "range_in_decades": 1.9, "H's_rate_over_D's": 1.4}, "250 °C": {"prefactor_THz": 0.57, "log10_of_the_rate_per_second": {"r²SCAN": 1.8, "HSE06": 2.7, "DD-PBE0": 2.6, "HISS": 3.1, "HSE06, relaxed": 2.6}, "range_in_decades": 1.3, "H's_rate_over_D's": 1.4}, "400 °C": {"prefactor_THz": 0.64, "log10_of_the_rate_per_second": {"r²SCAN": 4.0, "HSE06": 4.7, "DD-PBE0": 4.6, "HISS": 5.0, "HSE06, relaxed": 4.6}, "range_in_decades": 1.0, "H's_rate_over_D's": 1.4}}, "notes": ["Its rates, and H's over D's (in r²SCAN), count the other saddle given too, while the barrier and the prefactor beside them are those of r²SCAN's highest alone. A height over it is from single points at both saddles, as the search left them, with spin tested only at a narrow gap. Relaxed HSE06 takes HSE06's."]}, {"hop": "the proton moves to another O", "saddles_on_the_way": 2, "H_moves_Å": [2.91], "film's_change": {"furthest_move": "O by 0.84 Å", "move_over_0.5_Å": "5 O", "bonds_broken": "3 In–O and 1 Zn–O", "bonds_made": "3 In–O and 3 Zn–O"}, "saddle": {"its_unstable_mode_moves_most": "H", "hydrogen": [{"nearest_O_Å": 1.197, "next_O_Å": 1.27, "between_those_O_Å": 2.46, "nearest_O's_metals": "In at 2.10 Å (5 O), In at 2.19 Å (6 O), In at 2.26 Å (6 O)", "Bader_charge_e": 0.59}], "atoms_within_3.5_Å_of_the_moving_H_xyz": "H 0.00 0.00 0.00; O 0.28 -0.94 -0.68; O -0.09 0.92 0.88; Zn -1.83 0.87 -0.14; In 1.98 -0.52 0.75; O -0.49 1.82 -1.60; In -0.86 -2.48 0.38; O -2.30 -0.92 0.95; O 2.27 1.46 -0.04; O 0.85 -2.03 1.76; Hf 0.56 2.78 -0.17; In 0.42 -1.41 -2.73; Zn -0.93 1.66 2.63; O -2.75 0.26 -1.74", "imaginary_wavenumber_cm⁻¹": 1047}, "end": {"hydrogen_is": "a hydroxyl", "hydrogen": [{"nearest_O_Å": 0.984, "next_O_Å": 1.78, "between_those_O_Å": 2.71, "nearest_O's_metals": "Zn at 2.02 Å (5 O), In at 2.32 Å (6 O), Zn at 2.45 Å (5 O), Hf at 2.60 Å (7 O)", "Bader_charge_e": 0.58}]}, "end_over_the_start_eV": {"r²SCAN": 0.53, "HSE06": 0.48, "DD-PBE0": 0.49, "HISS": 0.44, "HSE06, relaxed": 0.49}, "barrier_eV": {"r²SCAN": 1.12, "HSE06": 1.1, "DD-PBE0": 1.11, "HISS": 1.14, "HSE06, relaxed": 1.11}, "barrier's_range_across_methods": {"eV": 0.04, "percent_of_their_mean": 3}, "zero-point_change_eV": -0.08, "rates": {"100 °C": {"prefactor_THz": 84.0, "log10_of_the_rate_per_second": {"r²SCAN": -1.2, "HSE06": -0.9, "DD-PBE0": -1.1, "HISS": -1.4, "HSE06, relaxed": -1.1}, "range_in_decades": 0.5, "H's_rate_over_D's": 5.4}, "250 °C": {"prefactor_THz": 24.0, "log10_of_the_rate_per_second": {"r²SCAN": 2.6, "HSE06": 2.8, "DD-PBE0": 2.7, "HISS": 2.4, "HSE06, relaxed": 2.7}, "range_in_decades": 0.4, "H's_rate_over_D's": 3.1}, "400 °C": {"prefactor_THz": 13.0, "log10_of_the_rate_per_second": {"r²SCAN": 4.7, "HSE06": 4.9, "DD-PBE0": 4.8, "HISS": 4.6, "HSE06, relaxed": 4.8}, "range_in_decades": 0.3, "H's_rate_over_D's": 2.4}}}]}, {"charge": "−1", "start": {"hydrogen_is": "H on metal", "hydrogen": [{"nearest_O_Å": 2.632, "its_metals": "In at 1.86 Å (5 O), In at 1.96 Å (5 O)", "Bader_charge_e": -0.47}]}, "search": "22 relaxations at neighbouring places, 13 NEBs and 21 saddles", "ionising": "It can give electrons to the conduction band, as it becomes a hydroxyl. In r²SCAN the lowest such way found has its top 1.06 eV over the start. That is only an upper bound, and has no rate, since the band lies well over its true edge at this k-point.", "hops": [{"hop": "H moves among the metals", "saddles_on_the_way": 1, "H_moves_Å": [3.26], "film's_change": {"furthest_move": "O by 1.25 Å", "move_over_0.5_Å": "4 O and 1 Zn", "bonds_broken": "1 In–O and 1 Zn–O", "bonds_made": "2 Zn–O"}, "saddle": {"its_unstable_mode_moves_most": "H", "hydrogen": [{"nearest_O_Å": 2.267, "its_metals": "In at 1.74 Å (5 O), In at 2.39 Å (5 O)", "Bader_charge_e": -0.38}], "atoms_within_3.5_Å_of_the_moving_H_xyz": "H 0.00 0.00 0.00; In 1.07 0.39 1.32; O -2.23 0.22 0.31; O 1.38 -0.84 -1.76; In -1.33 1.91 -0.55; O -0.11 -2.45 0.03; O -0.13 2.28 1.15; Hf -1.82 -1.82 0.71; In -0.41 -1.71 -2.34; O 2.72 -0.84 0.80; O 2.44 1.71 -0.29; In 1.96 -2.47 -0.35; O -2.32 -1.96 -1.52; Hf 2.73 0.59 -1.99; O 1.10 -0.82 3.19", "imaginary_wavenumber_cm⁻¹": 219}, "end": {"hydrogen_is": "H on metal", "hydrogen": [{"nearest_O_Å": 2.34, "its_metals": "In at 1.73 Å (5 O), Hf at 1.96 Å (6 O)", "Bader_charge_e": -0.46}]}, "end_over_the_start_eV": {"r²SCAN": 0.32, "HSE06": 0.3, "DD-PBE0": 0.3, "HISS": 0.29, "HSE06, relaxed": 0.3}, "barrier_eV": {"r²SCAN": 0.83, "HSE06": 0.82, "DD-PBE0": 0.82, "HISS": 0.9, "HSE06, relaxed": 0.81}, "barrier's_range_across_methods": {"eV": 0.09, "percent_of_their_mean": 11}, "repeats": [{"method": "r²SCAN in VASP 6.6.1, with its usual PAW potentials (In_d, Hf_pv, Zn, O and H), at 600 eV and at the same k-point and structures. Where a filled level lies within 0.5 eV of the conduction edge, the lower of a singlet and a triplet is taken. A charged cell's PBEsol start warns of BRMIX, as it begins from neutral atoms.", "barrier_eV": 0.85}], "zero-point_change_eV": -0.02, "rates": {"100 °C": {"prefactor_THz": 47.0, "log10_of_the_rate_per_second": {"r²SCAN": 2.5, "HSE06": 2.6, "DD-PBE0": 2.6, "HISS": 1.5, "HSE06, relaxed": 2.7}, "range_in_decades": 1.3, "H's_rate_over_D's": 1.2}, "250 °C": {"prefactor_THz": 47.0, "log10_of_the_rate_per_second": {"r²SCAN": 5.7, "HSE06": 5.8, "DD-PBE0": 5.8, "HISS": 5.0, "HSE06, relaxed": 5.9}, "range_in_decades": 0.9, "H's_rate_over_D's": 1.2}, "400 °C": {"prefactor_THz": 47.0, "log10_of_the_rate_per_second": {"r²SCAN": 7.5, "HSE06": 7.5, "DD-PBE0": 7.5, "HISS": 6.9, "HSE06, relaxed": 7.6}, "range_in_decades": 0.7, "H's_rate_over_D's": 1.2}}}, {"hop": "from H on metal to a hydroxyl", "saddles_on_the_way": 1, "H_moves_Å": [2.2], "film's_change": {"furthest_move": "O by 0.77 Å", "move_over_0.5_Å": "2 O and 1 Zn", "bonds_broken": "1 In–O and 1 Zn–O", "bonds_made": "2 Zn–O"}, "saddle": {"its_unstable_mode_moves_most": "H", "hydrogen": [{"nearest_O_Å": 1.386, "next_O_Å": 2.73, "between_those_O_Å": 3.14, "nearest_O's_metals": "In at 2.04 Å (5 O), Zn at 2.04 Å (5 O), In at 2.11 Å (6 O)", "its_metals": "In at 1.81 Å (4 O), In at 2.44 Å (5 O)", "Bader_charge_e": -0.01}], "atoms_within_3.5_Å_of_the_moving_H_xyz": "H 0.00 0.00 0.00; O -1.33 -0.07 -0.37; In 0.64 0.77 1.51; In -0.74 -0.43 -2.29; In -2.02 -1.50 1.03; O -0.50 -0.86 2.55; O 1.01 -1.62 -2.02; In 1.27 -2.47 -0.15; Zn -2.36 1.57 0.29; O -1.09 2.18 1.72; O 0.37 1.48 -2.73; O 1.25 2.80 0.66; O -0.51 -3.04 0.77; O -1.45 2.92 -0.95; In 1.59 2.66 -1.43", "imaginary_wavenumber_cm⁻¹": 1208}, "end": {"hydrogen_is": "a hydroxyl", "hydrogen": [{"nearest_O_Å": 0.997, "next_O_Å": 2.79, "between_those_O_Å": 3.1, "nearest_O's_metals": "In at 2.10 Å (5 O), Zn at 2.17 Å (5 O), In at 2.19 Å (6 O)", "Bader_charge_e": 0.45}], "trapped_electrons": {"of_the_highest_filled_level": "In with 4 O has 23% (and gains 0.86 e)"}}, "end_over_the_start_eV": {"r²SCAN": 1.13, "HSE06": 1.16, "DD-PBE0": 1.19, "HISS": 1.52, "HSE06, relaxed": 1.14}, "barrier_eV": {"r²SCAN": 1.54, "HSE06": 1.62, "DD-PBE0": 1.64, "HISS": 1.91, "HSE06, relaxed": 1.61}, "barrier's_range_across_methods": {"eV": 0.37, "percent_of_their_mean": 22}, "zero-point_change_eV": -0.09, "rates": {"100 °C": {"prefactor_THz": 8700.0, "log10_of_the_rate_per_second": {"HSE06": -5.9, "DD-PBE0": -6.2, "HISS": -9.8, "HSE06, relaxed": -5.8}, "range_in_decades": 4.0, "H's_rate_over_D's": 3.1}, "250 °C": {"prefactor_THz": 3300.0, "log10_of_the_rate_per_second": {"HSE06": -0.1, "DD-PBE0": -0.2, "HISS": -2.9, "HSE06, relaxed": 0.0}, "range_in_decades": 2.9, "H's_rate_over_D's": 2.0}, "400 °C": {"prefactor_THz": 2300.0, "log10_of_the_rate_per_second": {"HSE06": 3.2, "DD-PBE0": 3.1, "HISS": 1.1, "HSE06, relaxed": 3.3}, "range_in_decades": 2.2, "H's_rate_over_D's": 1.7}}, "notes": ["At the saddle, in r²SCAN, the highest filled level lies over the conduction edge or within 0.3 eV of it, so in a larger cell the band may take its electrons.", "At the end, in r²SCAN, the highest filled level lies over the conduction edge or within 0.3 eV of it, so in a larger cell the band may take its electrons.", "Its prefactor is unusually large, as the modes are much softer at the saddle. The harmonic rate may be too high."]}]}], "note_on_the_runs": "A run of rough relaxations has up to four, with the time of all and the steps of the longest.", "run_times": ["rough r²SCAN relaxations of a search, in our DFT code, 11 runs (146 atoms): 363 to 1,245 s each on 4 vCPUs (AMD EPYC, Intel Xeon).", "rough r²SCAN bands, with their saddles and descents, in our DFT code, 55 runs (146 atoms): 181 to 6,382 s each on 4 vCPUs (AMD EPYC, AMD EPYC 9755, Intel Xeon).", "r²SCAN saddle search and single point, in our DFT code, 8 runs (146 atoms): 227 to 969 s each on 8 vCPUs (AMD EPYC, AMD EPYC 9755, Intel Xeon).", "a rough r²SCAN saddle and its descents, in our DFT code (146 atoms): 433 s on 4 vCPUs (AMD EPYC 9755).", "single points in HSE06, DD-PBE0, HISS, with the search for lower states, in our DFT code, 12 runs (146 atoms): 41 to 158 s each on one H100.", "HSE06 saddle search and single point, in our DFT code, 6 runs (146 atoms): 29 to 33 s each on one H100.", "r²SCAN relaxation and single point, in our DFT code, 6 runs (146 atoms): 201 to 648 s each on 8 vCPUs (AMD EPYC, AMD EPYC 9755, Intel Xeon).", "HSE06 relaxation and single point, in our DFT code, 6 runs (146 atoms): 22 to 40 s each on one H100.", "the whole cell's rough r²SCAN force constants, by finite differences, in our DFT code, 10 runs (146 atoms): 142 to 162 s each on one H100.", "single points in r²SCAN, HSE06, DD-PBE0, HISS, with the search for lower states, in our DFT code, 3 runs (146 atoms): 46 to 77 s each on one H100."]}